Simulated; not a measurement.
{"formula": "Li2S2O6·2H2O", "space_group": "Pnma", "property": "Bader charges", "method": {"name": "r²SCAN+rVV10, with Bader's analysis of the density", "program": "our DFT code", "known_error": "In our tests on over 100 crystals, our DFT code's and VASP's mean charges of an element differed by 0.01 e in the median, and by about 0.3 e at most, in perchlorates, where our DFT code's match a calculation with all the electrons."}, "notes": ["Sites are numbered by element in the order of the structure's list, and are given only where an element's atoms differ by 0.05 e or more.", "A Bader charge is not an oxidation state: in a salt it's usually smaller, and in an alloy it also counts how the atoms share the space.", "Our own script averages the atoms' charges, and gives any maximum of the density on a bond between two like atoms of a non-metal or metalloid to those atoms.", "The remaining notes are on the crystal's structure and ground state.", "The gap in r²SCAN+rVV10 is typically 20 to 30% too narrow, by our tests."], "values": {"mean_charges_e": {"Li": 0.92, "H": 0.63, "S": 3.31, "O": -1.37}, "charges_of_unlike_sites_e": {"O1": -1.41, "O2": -1.38, "O3": -1.4, "O4": -1.4, "O5": -1.28}, "mean_basin_volumes_Å3": {"Li": 3.2, "H": 1.8, "S": 5.4, "O": 15.7}}, "structure": {"cell": {"a": 5.933, "b": 10.199, "c": 9.945}, "sites": [["Li", "8d", 0.0609, 0.0673, 0.1564], ["H", "8d", 0.2016, 0.1071, 0.7579], ["H", "8d", 0.1927, 0.5457, 0.3843], ["S", "4c", 0.2586, 0.25, 0.5389], ["S", "4c", 0.4719, 0.25, 0.096], ["O", "4c", 0.0523, 0.25, 0.2647], ["O", "4c", 0.1421, 0.25, 0.6694], ["O", "8d", 0.117, 0.6296, 0.0139], ["O", "8d", 0.1432, 0.629, 0.559], ["O", "8d", 0.2436, 0.0227, 0.7974]], "relaxed_in": "r²SCAN+rVV10", "starting_structure": "a calculated one from the Materials Project"}, "ground_state": {"method": "r²SCAN+rVV10", "program": "our DFT code", "energy_above_hull_meV_per_atom": 29, "magnetic_order": "none"}, "notes_on_the_results": {"notes": ["The remaining notes are on the crystal's structure and ground state.", "The crystal's strongest bonds, judged by their lengths, formed chains before its relaxation, and now form a three-dimensional network."]}, "run_times": {"this_property": ["Our DFT code, r²SCAN+rVV10 single point with Bader charges (64 atoms, 60 k-points): 32 s on 16 vCPUs (AMD EPYC)."]}}